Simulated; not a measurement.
{"step": "Al(N(CH3)2)3I* → Al(N(CH3)2)2I* + N(CH3)2*", "face": "θ-CuAl₂(001)", "about": "Part of a network of reactions for the thermal atomic layer deposition of CuAl2 on itself. The slab was cut from the crystal at rev-vdW-DF2's lattice (a = 6.044, c = 4.870 Å), and is 7.1 Å thick, with its lowest 55% of atoms held and Al outermost. In rev-vdW-DF2 it had the lowest surface energy of 29 endings of 9 low-index faces that aren't polar, each in its smallest cell, at chemical potentials midway between those of the film's equilibria with its two neighbouring solids. In rev-vdW-DF2's tests of this slab with Cl, CO and an adatom, a finer k-mesh than the energies' moved an energy of adsorption by up to 0.07 eV (5.8%), a wider cell (where the site was the same) by 0.02 eV (1.8%), and more held layers by 0.10 eV (8.0%), where the percentages are of those energies' mean size. The film is taken to be this form of the crystal, though it may grow in another, or be amorphous.", "method": "Plane-wave PAW DFT in our DFT code. rev-vdW-DF2 made the structures and vibrations, from starts that learned potentials proposed, and r²SCAN+rVV10, optB88-vdW and RPBE are single points on those structures. optB88-vdW is close kin to rev-vdW-DF2, so their agreement shows little, and RPBE has no dispersion, so it binds large fragments too weakly. A star marks what is adsorbed. Each fragment is alone in its cell on a clean face, where a film that grows is crowded and rough. Energies are electronic, with no zero-point energy unless they say so. The slab is Al80Cu30, with its lowest 60 atoms held, in a cell of 1.83 nm² by 25 Å, with a dipole correction. Its k-mesh is 2×2 shifted for structures and 3×3 for energies, which are extrapolated from a Gaussian smearing of 0.2 eV. Each energy had a search for lower electronic states. rev-vdW-DF2's also tested for a magnet, and the other methods have spin only where it found one. Wavenumbers are with the slab held still, so by the reduced mass the stretch of a bond to one of its atoms is too low, by up to about half where that atom is much the lighter. Reactants and products are each at their lowest found, and apart, from runs that aren't among those timed here. Atoms count as bonded within 1.22 times the sum of their covalent radii plus 0.1 Å, and hollows of different stacking aren't told apart.", "search": "The learned potential PET-MAD began 18 scans and 40 guesses with the bonds half made, and refined the lowest, which it also tried at 24 other places. Another learned potential climbed from 32 copies of the lowest tops. DFT tried 3 of the lowest paths, and a lower one may exist. Moves between sites and conformers are taken to be faster than the step. One calculator jumped between all these structures, which is the likely cause of any warning on its trajectory's energy.", "known_errors": ["Against 15 barriers of small molecules on Ru, Rh, Ir and NiAl, derived from measurements (three are those of functionals that match molecular beams, one of them RPBE), the mean absolute error was 0.41 eV (46% of the mean size) in rev-vdW-DF2, 0.50 (55%) in r²SCAN+rVV10, 0.35 (39%) in optB88-vdW and 0.16 (18%) in RPBE. On average rev-vdW-DF2 put the 7 from the gas 0.56 eV (77%) too low, the 5 splittings on the surface 0.29 eV (31%) too low and the 3 recombinations 0.28 eV (22%) too high. In rev-vdW-DF2, 29 differences between them of over 0.2 eV (0.87 on average) were 58% off, and 86% had the right sign. So rev-vdW-DF2 missed our pass mark (0.2 eV and 25%, with differences under 50% off and 85% right in sign). RPBE met it. Trends between faces are barely tested. No measured case had a halogen, a precursor or a large ligand, or was on Mo or a silicide.", "In all 26 whole reactions that were checked against tabulated enthalpies (of metal halides, carbonyls and RuO₄), all four methods put the way from the gaseous precursor to the film too far uphill, by a mean 1.6 to 1.9 eV a molecule (47% to 57% of the mean size). Their spread doesn't show this error, and how it's shared among the steps is unknown.", "A random 162 steps were searched again on PET-MAD alone, about three times as hard and from another seed. In rev-vdW-DF2 its top was over 0.1 eV lower (about 14% of a typical barrier) in 24, and that much higher in 11. Only 10 of the lower ones were converged saddles that lead to the products, and those were at most 0.5 eV lower.", "As a test of the program alone, VASP made r²SCAN+rVV10 single points on the same structures for 1099 steps of smaller fragments without spin. Its barriers differed from our DFT code's by a mean 0.004 eV (0.6% of their mean size), and by at most 0.03."], "outcome": "The top is a saddle that was converged on DFT's forces, with a negative curvature along its mode. DFT relaxations from its two sides gave the structures before and after it. Those could stop at 0.05 eV/Å, so either may be a shelf and no true minimum. It's the highest point of a path of several stages, not all of which DFT followed. The reactants are still whole on both sides of this saddle, so it only changes how they're bound. A further search went on from there towards the products, and its top lies 0.14 eV lower in rev-vdW-DF2.", "top_above_the_reactants_eV": {"rev-vdW-DF2": 0.65, "r²SCAN+rVV10": 0.75, "optB88-vdW": 0.62, "RPBE": 0.52, "range": "0.23 eV, 36% of their mean size (0.13 eV without RPBE)"}, "reaction_energy_eV": {"rev-vdW-DF2": -0.16, "r²SCAN+rVV10": -0.35, "optB88-vdW": -0.11, "RPBE": -0.4, "range": "0.29 eV, 114% of their mean size (0.24 eV without RPBE)", "signs": "agree"}, "rates": {"about": "By transition-state theory, at kT/h over the highest in free energy of the top and the two sides, with no tunnelling, diffusion or count of equivalent paths. Where two fragments meet, a constant is per site, and is to be multiplied by both coverages. The adsorbate's atoms vibrate harmonically on a rigid slab, with imaginary modes and those under 50 cm⁻¹ raised to that, which understates the entropy of what is loosely bound.", "°C": [200, 300, 400], "forward": {"rev-vdW-DF2_zero_point_change_to_the_top_eV": -0.03, "rev-vdW-DF2_prefactor_over_the_top_at_300_°C_per_s": "3.2e+12", "log10_rate_constant_per_s": {"rev-vdW-DF2": [5.8, 7.0, 7.8], "r²SCAN+rVV10": [4.8, 6.1, 7.1], "optB88-vdW": [6.1, 7.3, 8.1], "RPBE": [7.2, 8.2, 8.8], "range": [2.4, 2.1, 1.7], "range_without_RPBE": [1.3, 1.2, 1.0]}}, "backward": {"rev-vdW-DF2_zero_point_change_to_the_top_eV": 0.03, "rev-vdW-DF2_prefactor_over_the_top_at_300_°C_per_s": "7.2e+11", "log10_rate_constant_per_s": {"rev-vdW-DF2": [3.0, 4.5, 5.6], "r²SCAN+rVV10": [-0.1, 2.0, 3.4], "optB88-vdW": [3.7, 5.1, 6.1], "RPBE": [1.8, 3.6, 4.8], "range": [3.8, 3.1, 2.7], "range_without_RPBE": [3.8, 3.1, 2.7]}}}, "in_rev-vdW-DF2": {"apart": {"Al(N(CH3)2)3I*": "Al to 2 Al; N to 1 Al (×3)", "Al(N(CH3)2)2I*": "Al to 3 Al; N to 1 Al (×2)", "N(CH3)2*": "N to 2 Al"}, "along_the_path": {"before": {"eV_against_the_top_on_the_structures_mesh": -0.68, "parting_Al1–N24_Å": 1.95, "bonded": "Al to 2 Al; N to 1 Al (×3)"}, "top": {"eV_against_the_top_on_the_structures_mesh": 0.0, "parting_Al1–N24_Å": 2.0, "bonded": "Al to 1 Al; N to 1 Al (×2)"}, "after": {"eV_against_the_top_on_the_structures_mesh": -0.29, "parting_Al1–N24_Å": 2.08, "bonded": "Al to 2 Al; N to 1 Al (×3)"}}, "at_the_top": {"bonds_to_the_slab_Å": {"Al1–Al(s)": [3.07], "N15–Al(s)": [2.04], "N24–Al(s)": [2.07]}, "own_bonds_Å": {"Al1–N6": 1.89, "C2–N6": 1.46, "N6–C7": 1.48, "Al1–N15": 1.94, "C11–N15": 1.49, "N15–C16": 1.49, "Al1–N24": 2.0, "C20–N24": 1.5, "N24–C25": 1.5, "Al1–I29": 2.6}, "bader_charge_e": -1.03, "bader_charges_e": {"Al1": 2.33, "C2": 0.31, "N6": -1.36, "C7": 0.31, "C11": 0.27, "N15": -1.5, "C16": 0.26, "C20": 0.26, "N24": -1.48, "C25": 0.26, "I29": -0.72}, "work_function_eV": {"clean": 4.06, "with_it": 4.06}, "largest_move_of_a_slab_atom_Å": 0.68, "wavenumbers_cm-1": "7i 33 48 71 78 88 131 143 150 168 172 192 206 219 225 239 243 252 256 260 264 280 309 325 347 362 408 420 450 475 524 560 581 855 878 909 981 1002 1028 1063 1071 1071 1077 1083 1094 1117 1134 1136 1187 1196 1206 1373 1377 1381 1401 1403 1404 1409 1416 1423 1427 1428 1435 1437 1440 1446 1452 1455 1461 2842 2875 2882 2891 2894 2902 2915 2922 2940 2945 2953 2959 2983 3014 3019 3026 3046 3053", "structure_Å": "Al1 0.00 0.00 3.06; C2 2.78 0.53 2.75; H3 3.55 1.26 2.45; H4 2.81 -0.28 2.00; H5 3.08 0.10 3.72; N6 1.46 1.17 2.81; C7 1.60 2.31 3.73; H8 1.96 1.99 4.73; H9 2.33 3.03 3.32; H10 0.65 2.84 3.88; C11 -1.66 2.27 2.85; H12 -2.60 2.74 2.50; H13 -1.64 2.32 3.95; H14 -0.83 2.86 2.44; N15 -1.60 0.86 2.38; C16 -2.84 0.21 2.86; H17 -3.71 0.84 2.63; H18 -2.81 0.06 3.96; H19 -2.99 -0.76 2.37; C20 -1.13 -2.71 3.22; H21 -2.14 -2.39 2.91; H22 -1.02 -3.77 2.95; H23 -1.04 -2.59 4.31; N24 -0.08 -1.92 2.51; C25 1.22 -2.55 2.91; H26 1.39 -2.43 3.99; H27 1.19 -3.63 2.69; H28 2.06 -2.11 2.35; I29 -0.25 -0.13 5.65; Al(s) -1.27 0.74 0.36; Al(s) -0.38 -2.20 0.48"}}, "notes": ["Whatever has over nine atoms other than H is in a wider cell than the rest. Each energy is taken against its own cell's clean slab."], "run_times": ["a search for a fragment's poses with the learned potential PET-MAD (139 atoms): 1,609 s on 16 vCPUs (Intel Xeon).", "a search for a step's saddles with the learned potential PET-MAD, 2 runs (139 atoms): 1,533 to 2,749 s each on 16 vCPUs (AMD EPYC, Intel Xeon).", "rev-vdW-DF2 search for a saddle and its ends in our DFT code, with the learned potential PET-MAD choosing the steps, 3 runs (139 atoms): 595 to 2,195 s each on 16 vCPUs (AMD EPYC, Intel Xeon).", "rev-vdW-DF2 relaxation of a slab in our DFT code (110 atoms): 31 s on 16 vCPUs (AMD EPYC).", "rev-vdW-DF2 single point on a slab in our DFT code, with a search for lower electronic states, 3 runs (110 to 139 atoms): 31 to 483 s each on 16 vCPUs (AMD EPYC, Intel Xeon).", "r²SCAN+rVV10 single point on a slab in our DFT code, with a search for lower electronic states, 2 runs (110 to 139 atoms): 165 to 548 s each on 16 vCPUs (AMD EPYC, Intel Xeon).", "optB88-vdW single point on a slab in our DFT code, with a search for lower electronic states, 2 runs (110 to 139 atoms): 66 to 98 s each on 16 vCPUs (AMD EPYC, Intel Xeon).", "RPBE single point on a slab in our DFT code, with a search for lower electronic states, 2 runs (110 to 139 atoms): 41 to 69 s each on 16 vCPUs (AMD EPYC).", "searches for saddles and their ends with a learned potential, and not DFT (139 atoms): 25 s on one shared H100.", "rev-vdW-DF2 force constants of an adsorbate by finite differences in our DFT code, 5 runs (139 atoms): 942 to 1,791 s each on 16 vCPUs (AMD EPYC, Intel Xeon)."]}